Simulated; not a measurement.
{"formula": "LaPuBr6", "space_group": "R-3", "property": "refractive index and optical absorption", "method": {"name": "r²SCAN+rVV10 by independent particles, moved to HSE06's gap, without excitons, local fields, phonons or spin–orbit coupling", "program": "dft", "known_error": "We have no test on magnets, and in our tests on 54 other crystals with direct gaps over 1.2 eV, it missed the refractive index measured below the gap by 3% on average."}, "notes": ["Spin–orbit coupling, which is left out, splits a partly filled f shell, and may change the gap and this spectrum markedly.", "The onsets share the error of HSE06's gap. We have no test on such magnets, and in our tests on four magnetic dioxides of actinides HSE06 missed the measured gap by 0.3 eV on average.", "Coordinates of k are in the reciprocal axes of the conventional cell.", "The remaining notes are on the crystal's structure and ground state.", "A partly filled 5f shell has several states in r²SCAN, and a calculation can end in one that is up to 0.1 eV per atom above the lowest, with another gap and another ranking of the magnetic orders.", "r²SCAN puts the filled 5f levels of plutonium too high and the empty ones too low, so the real gap may be much wider than r²SCAN's, as it was by 1.5 to 2 eV in our tests of three dioxides.", "With spin–orbit coupling a gap in r²SCAN+rVV10 is usually too narrow, so it needn't be nearer the real one than the gap without.", "r²SCAN+rVV10 can choose the wrong magnetic order, or give one to a crystal that really has none."], "caution": "Some of these results are doubtful; see the notes after them.", "values": {"refractive_index_at_long_wavelengths": 1.82, "electronic_permittivity": 3.32, "refractive_index_at_589_nm": 1.85, "birefringence_at_long_wavelengths": 0.003, "birefringence_at_589_nm": 0.003, "abbe_number": 37, "onset_of_direct_absorption_at_1_per_μm_eV": 5.06, "onset_above_band_gap_eV": 1.74, "onset_of_direct_absorption_at_10_per_μm_eV": 5.29, "direct_absorption_at_589_nm_per_μm": 0, "efficiency_of_an_ideal_solar_cell_0.5_μm_thick_by_direct_absorption_percent": 0.3}, "structure": {"cell": {"a": 7.018, "c": 19.892}, "sites": [["La", "3a", 0, 0, 0], ["Pu", "3b", 0, 0, 0.5], ["Br", "18f", -0.0169, 0.3273, 0.5825]], "relaxed_in": "r²SCAN+rVV10", "starting_structure": "a calculated one from the Alexandria database"}, "ground_state": {"method": "r²SCAN+rVV10", "program": "dft", "energy_above_hull_meV_per_atom": 92, "magnetic_order": "ferromagnetic", "kind_of_order_is_decided_in_this_method": false}, "notes_on_the_results": {"notes": ["Every transition is moved up by 2.40 eV, which makes the least direct gap 3.43 eV, as in HSE06. The band gap in HSE06 is 3.31 eV, and without phonons nothing is absorbed between the two.", "The transition across r²SCAN+rVV10's least direct gap, at the zone-boundary point k = (0.5, 0, 0.5), is forbidden or nearly so: its Kane energy 2|p|²/m is under 0.01 eV. No transition at that point up to 3.0 eV higher has a mean Kane energy of 1 eV.", "Direct absorption that is under 1 per μm, but can still matter in a thick piece, begins at the least direct gap of 3.43 eV.", "Some polarisation reaches 1 per μm at 3.79 eV, but from 4.16 to 5.04 eV none does, and only at 5.08 eV do they all. By axis, it is first reached at 5.05 eV across c and 3.79 eV along c. In between, the strongest absorption falls back to 0.00 per μm, at 4.60 eV.", "Up to 10 eV, the mean ε₂, smoothed by 0.1 eV, has peaks of 0.74 at 5.4 eV and 4.9 at 7.7 eV.", "The shift exceeds the gap that it corrects, so the strength of the absorption near the edge is uncertain. Where that absorption is strong, the index is uncertain too, even at long wavelengths. In a magnet one shift for all transitions is crude, and those within an ion's own shell, which colour many such crystals, are missing. Its magnetic order, with its orbitals, has less symmetry than the given structure, and so adds to any difference between polarisations. Domains, or warmth, would average that part out. With Pu, spin–orbit coupling could lower the edge by anything from almost nothing to about 1.2 eV, and no value from this spectrum is corrected for that. If p, d or f levels of Pu form a band edge, spin–orbit coupling mixes them, which can brighten a weak or forbidden transition, though not one that parity forbids, and can shrink the spread between polarisations. r²SCAN+rVV10 misplaces the f levels of La and Pu, so the transitions from or to them are unreliable.", "The order of its spins splits polarisations that the given structure makes alike, so the spread of the onsets is unsure, and the birefringence may owe something to that order.", "A weaker band lies below the main absorption, and the onset at 1 per μm may be either's.", "The remaining notes are on the crystal's structure and ground state.", "The ground state's moments on plutonium are the spins alone, without the orbital moments that spin–orbit coupling brings. The real moments on plutonium, and their order, may be quite different, or they may vanish.", "The magnetic order is undecided, since the lowest states are too close to rank with confidence.", "A distortion to a lower symmetry strains the crystal by up to 0.4%, which is averaged out in the structure that is given."]}, "run_times": {"this_property": ["HSE06 single point with band energies, 2 runs (8 atoms, 3×3×3 k-mesh, bands at 8 k-points, spin-polarised): 3.9 to 5.7 min each on 16 vCPUs (Intel Xeon).", "PBEsol+U single point, 2 runs (8 atoms, 12 k-points, spin-polarised): 10 to 36 s each on 4 vCPUs (Intel Xeon).", "PBEsol+U search for the lowest filling of the orbitals (8 atoms, 12 k-points, spin-polarised, light settings): 49 s on 4 vCPUs (Intel Xeon).", "r²SCAN+rVV10 single point with independent-particle optics, 2 runs (8 atoms, 168 k-points, spin-polarised): 5.6 min (1 k-point for the optics, 38 empty bands) and 16 min (73 empty bands, k·p interpolation between the k-points) on 16 vCPUs (Intel Xeon).", "Together these used 8.3 vCPU-hours."]}}